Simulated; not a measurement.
{"formula": "Cs4Ge(P2Se6)2", "space_group": "Pca2_1", "property": "the gap and the moments in a hybrid functional", "method": {"name": "a hybrid functional, starting from the crystal as relaxed in r²SCAN+rVV10", "program": "dft", "settings": {"hybrid": "B3LYP"}, "run_in": "B3LYP", "as_run": ["The DFT code calculated the crystal as relaxed in r²SCAN+rVV10, with no atom moved, in B3LYP, which has 20% exact exchange at every range, with parameters fitted to molecules."], "in_general": "Bands and any moments are made self-consistent in the hybrid from the ground state's magnetic order, with atoms held and without spin–orbit coupling. The less a crystal screens, the more exact exchange it needs. In our tests against 125 nonmagnetic solids' measured gaps, HSE06 was mostly nearer where PBE0 gave under 5 eV, which averaged 0.5 too wide. PBE0 was nearer above. Beyond 6.5 eV both fell short. The DFT code gives the levels and the moments, and our own scripts find the band edges among them."}, "notes": ["The DFT code calculated the crystal as relaxed in r²SCAN+rVV10, with no atom moved, in B3LYP, which has 20% exact exchange at every range, with parameters fitted to molecules."], "structure": {"cell": {"a": 14.257, "b": 7.589, "c": 24.61}, "sites": [["Cs", "4a", 0.035, 0.2347, 0], ["Cs", "4a", 0.124, 0.27, 0.3919], ["Cs", "4a", 0.1737, 0.6828, 0.1259], ["Cs", "4a", 0.1797, 0.7176, 0.7652], ["Ge", "4a", 0.0774, 0.1681, 0.6917], ["P", "4a", 0.0466, 0.726, 0.3038], ["P", "4a", 0.1002, 0.2267, 0.8372], ["P", "4a", 0.1074, 0.3346, 0.5562], ["P", "4a", 0.2069, 0.1105, 0.5766], ["Se", "4a", 0.0169, 0.7556, 0.0162], ["Se", "4a", 0.0557, 0.945, 0.2386], ["Se", "4a", 0.0591, 0.4791, 0.2613], ["Se", "4a", 0.0697, 0.4389, 0.6422], ["Se", "4a", 0.1041, 0.9384, 0.6283], ["Se", "4a", 0.1053, 0.9788, 0.8778], ["Se", "4a", 0.1347, 0.458, 0.8826], ["Se", "4a", 0.1408, 0.7798, 0.3685], ["Se", "4a", 0.1821, 0.1958, 0.1292], ["Se", "4a", 0.1889, 0.5322, 0.5166], ["Se", "4a", 0.1941, 0.2216, 0.759], ["Se", "4a", 0.2391, 0.9835, 0.5023]], "relaxed_in": "r²SCAN+rVV10", "starting_structure": "a measured one from the Crystallography Open Database"}, "values": {"band_gap_by_B3LYP_in_eV": 2.42}, "notes_on_the_results": {"notes": ["Band gap (B3LYP): 2.42 eV, direct, at Γ. r²SCAN+rVV10's own gap is 1.56 eV, and direct."]}, "run_times": {"this_calculation": ["B3LYP single point with band energies (84 atoms, 4 k-points, bands at 1 k-point): 8.7 min on 32 vCPUs (AMD EPYC)."]}}